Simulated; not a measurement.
{"formula": "C10H12N2O7", "space_group": "P1", "property": "electric field gradients and quadrupole couplings", "method": {"name": "r²SCAN+rVV10", "program": "dft", "known_error": "In our tests on 74 crystals, 83 quadrupole couplings of various elements lay typically 10% from the measured ones, and within 25% four times in five, though small ones can be far off."}, "notes": ["The gradients are for atoms at rest. Vzz is the tensor's principal value of largest size. A coupling is the size of eQVzz/h, for the isotope's tabulated quadrupole moment Q (Stone, IAEA, INDC(NDS)-0833, 2021). A site's number counts its element's sites in the structure's order.", "Our tests had no ²H, and no ¹⁴N in a molecule. Where water or a CH₃, NH₃ or NH₄ group turns, a measured coupling is an average, and can be far smaller.", "The remaining notes are on the crystal's structure and ground state.", "In a crystal of molecules, the gap in r²SCAN+rVV10 was typically 35 to 45% narrower than by G₀W₀ in our tests."], "caution": "Some of these results are doubtful; see the notes after them.", "values": {"sites": {"C1": {"Vzz_1e21_V_per_m2": 2.09, "asymmetry": 0.68}, "C2": {"Vzz_1e21_V_per_m2": 3.76, "asymmetry": 0.52}, "C3": {"Vzz_1e21_V_per_m2": 3.44, "asymmetry": 0.27}, "C4": {"Vzz_1e21_V_per_m2": 3.64, "asymmetry": 0.79}, "C5": {"Vzz_1e21_V_per_m2": 3.46, "asymmetry": 0.78}, "C6": {"Vzz_1e21_V_per_m2": 3.8, "asymmetry": 0.1}, "C7": {"Vzz_1e21_V_per_m2": 3.02, "asymmetry": 0.41}, "C8": {"Vzz_1e21_V_per_m2": 3.39, "asymmetry": 0.7}, "C9": {"Vzz_1e21_V_per_m2": 3.68, "asymmetry": 0.1}, "C10": {"Vzz_1e21_V_per_m2": 3.86, "asymmetry": 0.31}, "H1": {"Vzz_1e21_V_per_m2": 2.39, "asymmetry": 0.03, "isotope": "2H", "quadrupole_coupling_size_MHz": 0.165, "highest_NQR_line_MHz": 0.125}, "H2": {"Vzz_1e21_V_per_m2": 2.28, "asymmetry": 0.14, "isotope": "2H", "quadrupole_coupling_size_MHz": 0.158, "highest_NQR_line_MHz": 0.124}, "H3": {"Vzz_1e21_V_per_m2": 2.62, "asymmetry": 0.07, "isotope": "2H", "quadrupole_coupling_size_MHz": 0.181, "highest_NQR_line_MHz": 0.139}, "H4": {"Vzz_1e21_V_per_m2": 2.76, "asymmetry": 0.08, "isotope": "2H", "quadrupole_coupling_size_MHz": 0.191, "highest_NQR_line_MHz": 0.147}, "H5": {"Vzz_1e21_V_per_m2": 2.62, "asymmetry": 0.08, "isotope": "2H", "quadrupole_coupling_size_MHz": 0.181, "highest_NQR_line_MHz": 0.139}, "H6": {"Vzz_1e21_V_per_m2": 2.76, "asymmetry": 0.03, "isotope": "2H", "quadrupole_coupling_size_MHz": 0.191, "highest_NQR_line_MHz": 0.145}, "H7": {"Vzz_1e21_V_per_m2": 2.82, "asymmetry": 0.03, "isotope": "2H", "quadrupole_coupling_size_MHz": 0.195, "highest_NQR_line_MHz": 0.148}, "H8": {"Vzz_1e21_V_per_m2": 1.87, "asymmetry": 0.17, "isotope": "2H", "quadrupole_coupling_size_MHz": 0.129, "highest_NQR_line_MHz": 0.102}, "H9": {"Vzz_1e21_V_per_m2": 2.75, "asymmetry": 0.06, "isotope": "2H", "quadrupole_coupling_size_MHz": 0.19, "highest_NQR_line_MHz": 0.145}, "H10": {"Vzz_1e21_V_per_m2": 3.24, "asymmetry": 0.19, "isotope": "2H", "quadrupole_coupling_size_MHz": 0.224, "highest_NQR_line_MHz": 0.179}, "H11": {"Vzz_1e21_V_per_m2": 2.86, "asymmetry": 0.02, "isotope": "2H", "quadrupole_coupling_size_MHz": 0.198, "highest_NQR_line_MHz": 0.149}, "H12": {"Vzz_1e21_V_per_m2": 2.6, "asymmetry": 0.05, "isotope": "2H", "quadrupole_coupling_size_MHz": 0.18, "highest_NQR_line_MHz": 0.137}, "O1": {"Vzz_1e21_V_per_m2": 12.6, "asymmetry": 0.17, "isotope": "17O", "quadrupole_coupling_size_MHz": 7.82, "highest_NQR_line_MHz": 2.33}, "O2": {"Vzz_1e21_V_per_m2": -14.1, "asymmetry": 0.15, "isotope": "17O", "quadrupole_coupling_size_MHz": 8.74, "highest_NQR_line_MHz": 2.61}, "O3": {"Vzz_1e21_V_per_m2": 12.3, "asymmetry": 0.13, "isotope": "17O", "quadrupole_coupling_size_MHz": 7.6, "highest_NQR_line_MHz": 2.27}, "O4": {"Vzz_1e21_V_per_m2": -14.9, "asymmetry": 0.03, "isotope": "17O", "quadrupole_coupling_size_MHz": 9.21, "highest_NQR_line_MHz": 2.76}, "O5": {"Vzz_1e21_V_per_m2": -12.1, "asymmetry": 0.59, "isotope": "17O", "quadrupole_coupling_size_MHz": 7.46, "highest_NQR_line_MHz": 2.11}, "O6": {"Vzz_1e21_V_per_m2": -16.4, "asymmetry": 0.95, "isotope": "17O", "quadrupole_coupling_size_MHz": 10.2, "highest_NQR_line_MHz": 2.71}, "O7": {"Vzz_1e21_V_per_m2": -11.3, "asymmetry": 0.76, "isotope": "17O", "quadrupole_coupling_size_MHz": 7.01, "highest_NQR_line_MHz": 1.93}, "N1": {"Vzz_1e21_V_per_m2": 2.72, "asymmetry": 0.4, "Vzz_axis": "towards a neighbouring C", "isotope": "14N", "quadrupole_coupling_size_MHz": 1.35, "highest_NQR_line_MHz": 1.14}, "N2": {"Vzz_1e21_V_per_m2": -9.65, "asymmetry": 0.36, "Vzz_axis": "at 58° to its shortest bond (to C)", "isotope": "14N", "quadrupole_coupling_size_MHz": 4.77, "highest_NQR_line_MHz": 4.01}}}, "structure": {"cell": {"a": 4.44, "b": 6.395, "c": 9.657, "alpha": 81.49, "beta": 90.2, "gamma": 86.96}, "sites": [["C", "1a", 0, 0, 0], ["C", "1a", 0.0081, 0.4248, 0.5234], ["C", "1a", 0.1478, 0.5768, 0.6099], ["C", "1a", 0.228, 0.8751, 0.9285], ["C", "1a", 0.4471, 0.9083, 0.2923], ["C", "1a", 0.6059, 0.2365, 0.1368], ["C", "1a", 0.6359, 0.0189, 0.1795], ["C", "1a", 0.7736, 0.3232, 0.023], ["C", "1a", 0.84, 0.8982, 0.111], ["C", "1a", 0.9214, 0.7533, 0.637], ["H", "1a", 0.1299, 0.3478, 0.7941], ["H", "1a", 0.1359, 0.9647, 0.425], ["H", "1a", 0.1882, 0.3176, 0.4936], ["H", "1a", 0.3275, 0.5515, 0.8138], ["H", "1a", 0.3331, 0.647, 0.5491], ["H", "1a", 0.4704, 0.3754, 0.7163], ["H", "1a", 0.4531, 0.3373, 0.1881], ["H", "1a", 0.5317, 0.8893, 0.787], ["H", "1a", 0.7524, 0.491, 0.9838], ["H", "1a", 0.8017, 0.1622, 0.5841], ["H", "1a", 0.8731, 0.7293, 0.1434], ["H", "1a", 0.9077, 0.5165, 0.4282], ["O", "1a", 0.2741, 0.0409, 0.3534], ["O", "1a", 0.2834, 0.6865, 0.969], ["O", "1a", 0.3633, 0.9842, 0.8222], ["O", "1a", 0.4511, 0.7161, 0.3196], ["O", "1a", 0.7784, 0.7297, 0.7496], ["O", "1a", 0.7872, 0.3087, 0.604], ["O", "1a", 0.8892, 0.9104, 0.5413], ["N", "1a", 0.2748, 0.4552, 0.7414], ["N", "1a", 0.9631, 0.2077, 0.9548]], "relaxed_in": "r²SCAN+rVV10", "starting_structure": "a measured one from the Crystallography Open Database"}, "ground_state": {"method": "r²SCAN+rVV10", "program": "dft", "energy_above_hull_meV_per_atom": 173, "magnetic_order": "none"}, "notes_on_the_results": {"notes": ["By Löwdin's projections, N1's p orbital along the axis of Vzz holds 1.26 electrons, and the two across it 1.42 each on average; N2's p orbital along the axis of Vzz holds 1.59 electrons, and the two across it 1.14 each on average. These counts move charge from anions to cations, so they compare only between sites with like neighbours, and to about 0.03 electron. In our tests such counts followed large changes of a gradient, but not always those of about 10%.", "Where the asymmetry is near 1, Vzz's sign and axis say little.", "The remaining notes are on the crystal's structure and ground state.", "Its volume ends 6% smaller than in the measured structure from which it began. The calculation leaves out thermal and zero-point expansion."]}, "run_times": {"this_property": ["r²SCAN+rVV10 single point with electric field gradients (31 atoms, 140 k-points): 15 s on 16 vCPUs (AMD EPYC).", "r²SCAN+rVV10 single point (31 atoms, 140 k-points): 20 s on 16 vCPUs (AMD EPYC).", "Together these used 9.3 vCPU-minutes."]}}